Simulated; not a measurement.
{"formula": "Bi2TeO6", "space_group": "P2_1/c", "property": "point defect", "of": {"defect": "O vacancy", "site": ["O", "4e", 0.1354, 0.0913, 0.2248]}, "method": {"name": "r²SCAN supercell at one k-point, searched from several starting structures in PBEsol, corrected for its size, and set against HSE06's band edges", "program": "VASP 6.6.1, with our DFT code for the band edges and the permittivity, and pydefect 0.10.1 for the correction", "known_error": "Seven anion vacancies' levels were 0.6 eV from measured ones on average; formation energies were 0.5 eV off for Schottky and Frenkel pairs, nearly all in halides, and a like calculation of neutral oxygen vacancies was 0.8 eV off."}, "notes": ["Only the nearest neighbours are listed, so longer bonds may be left out. In such a compound of Bi, HSE06's gap may be too wide as well as too narrow, and the levels' depths err with it. The edges' error also passes into the formation energies of charged states, and of those with a shallow or localised carrier.", "The remaining notes are on the crystal's structure and ground state.", "With spin–orbit coupling a gap in r²SCAN is usually too narrow, so it needn't be nearer the real one than the gap without."], "caution": "Some of these results are doubtful; see the notes after them.", "structure": {"cell": {"a": 5.453, "b": 6.813, "c": 9.426, "beta": 123.48}, "sites": [["Bi", "4e", 0.2901, 0.1055, 0.7693], ["Te", "2a", 0, 0, 0], ["O", "4e", 0.1354, 0.0913, 0.2248], ["O", "4e", 0.2648, 0.7799, 0.0977], ["O", "4e", 0.3117, 0.1455, 0.0067]], "relaxed_in": "r²SCAN", "starting_structure": "a calculated one from the Open Quantum Materials Database"}, "values": {"host_band_gap_eV": 4.92, "stable_charges": [2, 0], "further_charges_may_be_stable": true, "transition_levels": [{"charges": "+2/0", "above_valence_band_eV": 2.18, "below_conduction_band_eV": 2.73}], "formation_energy_with_fermi_level_at_valence_band_top_eV": {"+2": -1.77, "+1": 0.56, "0": 2.6}, "formation_energy_with_fermi_level_in_mid_gap_eV": 2.6, "growth_for_these_energies": {"chemical_potentials_from_elements_at_0_K_eV": {"O": -0.13}, "in_equilibrium_with": ["solid TeO₃ from the Materials Project", "solid Bi₆Te₂O₁₅", "solid BiTeO₄ from the Materials Project"]}, "capture_of_a_carrier": {"charge_before": 2, "captures": "electron", "zero_phonon_line_eV": 2.58, "relaxation_energy_eV": 1.68, "mean_phonon_energy_meV": 25, "huang_rhys_factor": 67.5, "classical_barrier_to_nonradiative_capture_eV": 0.12, "emission_peak_if_radiative_eV": 0.9, "emission_width_at_300_K_eV": 0.72}}, "ground_state": {"method": "r²SCAN", "program": "our DFT code", "energy_above_hull_meV_per_atom": 27, "magnetic_order": "none"}, "notes_on_the_results": {"notes": ["Charges from +2 to 0 were calculated, in a supercell of 72 atoms whose images lie 10.9 Å apart. There, at one mean-value k-point, away from Γ, VASP relaxed ten defect structures with PBEsol, and then, with r²SCAN, the best at each charge that the defect held. A relaxation stops, often at its first step in the second functional, once it is predicted to gain under 4 meV more in the first or 8 meV in the second, and that gain is counted. One that runs out of steps may have up to 50 meV left. The size correction (after Kumagai and Oba) uses a static permittivity of 11.3 to 17.4 by axis. Of three sites it is on the one that is lowest at a charge of +2, by 0.04 and 0.47 eV in PBEsol. Its other charges were started only there, and on another site its levels may differ.", "Aligned by the mean electrostatic potential, HSE06's valence-band top lies 0.60 eV below r²SCAN's, and its conduction-band bottom 0.28 eV above r²SCAN's, whose gap is 4.04 eV with the supercell's settings. These values leave out spin–orbit coupling, which narrows the ground state's gap by 0.40 eV. Unless it is said below, a deep level stays put while those edges move, so its depth changes by that edge's shift.", "The level (+2/0) takes more than one electron at once (negative U), and there the charge +1 lies 0.15 eV higher.", "At a charge of +2, one O atom nearby moves 1.4 Å, to lie between two empty sites, and then has 1 Te at 1.86 Å. At a charge of 0, its nearest Te (at first 1.92 Å away) moves about 0.25 Å inwards, and its nearest Bi (at first 2.18 Å away) moves about 0.4 Å outwards.", "By these energies the crystal can't form from O₂ at 1000 K and 1 bar (−1.10 eV for O), so, of the growths that its competing phases allow, the one that needs the least of that gas is taken, whether or not it is the best. These energies put the crystal 3 meV per atom above its competing phases of other formulas, which is within the functional's error, so it is taken as level with them, which narrows the chemical potentials' range or fixes them.", "At a charge of +2 the defect can capture an electron from the conduction-band bottom, which frees 2.58 eV. The atoms then move, by 11.4 amu^½ Å in mass-weighted distance, and give 1.68 eV to phonons, so the emission peaks at 0.90 eV. Of that relaxation, 0.27 eV is the correction for the cell's size, mostly for the ions' polarisation beyond it. The motion and its forces are only those within the cell. By the forces that set off that motion, the phonons' mean energy is 25 meV, and so the Huang–Rhys factor is 68. That makes the band 0.48 eV wide at half its height in the cold, and 0.72 eV at 300 K. The two states' parabolas cross 0.12 eV up, which is the classical barrier to capture without light. Any error in HSE06's gap passes into these energies. This capture is at the level (+2/+1), 2.33 eV above the valence-band top and 2.58 eV below the conduction-band bottom. That isn't among the levels above, since the state at a charge of +1 misses being stable by 0.15 eV where it comes nearest. In that state, with one unpaired electron and 88% of the atoms' spin on one Te and four O, its nearest Te (at first 1.92 Å away) moves about 0.05 Å inwards, and its nearest Bi (at first 2.18 Å away) moves about 0.5 Å outwards. Stiff modes rule the phonons' mean energy, so the Huang–Rhys factor is a lower bound. The electron is taken from its band's edge, though by this method it first traps itself in this crystal, by 0.78 eV, which would lower the zero-phonon line by as much. In our tests in GaN, this method's emission peaks were 0.15 to 0.9 eV too low.", "No run was made at a negative charge, since the search stops where PBEsol shows no level of the defect's own for more electrons, so such a state isn't ruled out.", "With the Fermi level less than 0.89 eV above the valence-band top its energy is below zero, so it would form until it had pushed the Fermi level back.", "The remaining notes are on the crystal's structure and ground state.", "The crystal's relaxation moved far from the starting structure.", "The crystal lies 27 meV per atom above another structure of this formula, one from our own calculations in space group P2_1/c too but with its atoms arranged differently.", "Another structure of this formula, one from the Materials Project in space group Cmce, lies 19 meV per atom below the crystal.", "Without spin–orbit coupling, a wide gap in r²SCAN of an oxide of Bi is typically within about 10% of the measured edge of absorption."]}, "run_times": {"this_property": ["Our DFT code, r²SCAN single point (18 atoms, 36 k-points): 10 s on 4 vCPUs (AMD EPYC).", "Our DFT code, HSE06 single point with band energies (18 atoms, 24 k-points, bands at 3 k-points): 87 s on 16 vCPUs (AMD EPYC).", "Our DFT code, r²SCAN single point with band energies (18 atoms, 72 k-points, bands at 4 k-points): 21 s on 4 vCPUs (AMD EPYC).", "Our DFT code, r²SCAN DFPT Γ-point phonons, permittivity and Born charges with their ground state (18 atoms, 36 k-points, further k-points of its own for the field's response): 46 s on 16 vCPUs (AMD EPYC).", "pydefect, finite-size charge corrections, 10 runs: 2 to 3 s each on 4 vCPUs, summing to 24 s.", "Its runs, timed or not, include those on the perfect crystal, and any on an element, but not those behind its hull of competing phases."]}}